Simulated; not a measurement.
{"formula": "Fr2KBiF6", "space_group": "Fm-3m", "property": "spin–orbit splittings at the band edges", "method": {"name": "r²SCAN with spin–orbit coupling", "program": "dft", "known_error": "In our tests on 11 semiconductors with no atom heavier than tellurium, r²SCAN's split-off energies were typically 5% under the measured ones (in Carrier and Wei, arXiv:cond-mat/0403409), while its gaps are usually too narrow, and its spin splittings have had only one test against measurement (Sakano et al., arXiv:1205.3005)."}, "notes": ["The bands, and so the gap, were made self-consistent with spin–orbit coupling, with no atom moved.", "The crystal has an inversion, which with time reversal keeps every level twofold, so no band's spins are split.", "The remaining notes are on the crystal's structure and ground state.", "Nearly all the compounds of Fr from which the hull is built are copies of like elements' compounds, so a missing competing phase is likelier than usual.", "Without spin–orbit coupling, the gap in r²SCAN of a compound of Pb, Bi or Po can be far wider than the real one, as it is in PbTe and Bi₂Te₃.", "With spin–orbit coupling a gap in r²SCAN is usually too narrow, so it needn't be nearer the real one than the gap without."], "structure": {"cell": {"a": 9.65}, "sites": [["Fr", "8c", 0.25, 0.25, 0.25], ["K", "4a", 0, 0, 0], ["Bi", "4b", 0.5, 0.5, 0.5], ["F", "24e", 0.2657, 0, 0]], "relaxed_in": "r²SCAN", "starting_structure": "a guess, made by putting other elements into another crystal's structure, with its cell estimated from like compounds, by learned potentials and a fit to DFT's volumes"}, "values": {"r²SCAN_gap_without_the_coupling_eV": 5.38, "r²SCAN_gap_with_the_coupling_eV": 4.48, "valence_top_at": "L", "conduction_bottom_at": "Γ", "valence_spin_splitting_meV": 0, "valence_spin_splitting_coefficient_α_eV_Å": 0, "conduction_spin_splitting_meV": 0, "conduction_spin_splitting_coefficient_α_eV_Å": 0}, "ground_state": {"method": "r²SCAN", "program": "dft", "energy_above_hull_meV_per_atom": 0, "magnetic_order": "none"}, "notes_on_the_results": {"notes": ["Without the coupling, neither edge is a threefold level that lies clear of the other bands, so no split-off energy is given."]}, "run_times": {"this_property": ["r²SCAN+SOC single point with band energies (10 atoms, 4×4×4 k-mesh, with a search for the band edges over many further k-points): 60 s on 16 vCPUs (Intel Xeon)."]}}